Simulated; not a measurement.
{"formula": "CaFeV(P2O7)2", "space_group": "P1", "property": "orbital make-up of the electronic states", "method": {"name": "r²SCAN+U (U = 2.5 eV on Fe and 1 eV on V), with Löwdin's projections of the states", "program": "our DFT code", "known_error": "In our tests on eleven compounds of Cr to Ni, VASP's U, which acts on other orbitals than our DFT code's, gave the d states 1 to 9 points more of the valence edge, in one made the lowest empty state another band's, and moved the d states' centre up by up to 0.4 eV and the anion's p down by up to 0.6 in the five where those were compared, while another choice of orbitals often changes a share by 10 to 60% of itself."}, "notes": ["Our DFT code projects the states on free atoms' orbitals, made orthogonal by Löwdin's method, and our own script averages over energy, so counts and shares are approximate.", "A shell's centre is the mean energy of the middle 80% of its filled states, over all its element's atoms, and its marks are the means around their 10% and 90% points. Its count includes its share of the bonds, so a formally empty shell has one too.", "Energies are from the valence-band top, and states are counted down to −12 eV. A shell may have gaps between its marks, so its centre is a mean and needn't be a level. Weight in a distant band can pull a mark far out, and the centre too.", "The U lowers the filled states of the shell that it acts on and raises the empty ones, so these figures depend on its size.", "The shares of the highest filled and the lowest empty state are means over any states that are degenerate with them. Those within 0.3 eV can differ, since a flatter band nearby can outweigh that state.", "The rest of the states lies in shells that aren't named, such as most elements' outer s, or in no orbital, as between the atoms. Most metals' empty p shells aren't projected on, so their neighbours' counts and shares take in part of that weight.", "The empty d shell of Ca is projected on for the shares, and not for the counts.", "The d shell of Ca is wide enough to take in part of the neighbours' states, so its weight in the filled states can be too high.", "The remaining notes are on the crystal's structure and ground state.", "In our tests on oxides, the gap in r²SCAN with a U missed measured ones by 0.5 eV on average, and was about as often too wide as too narrow.", "r²SCAN+U can choose the wrong magnetic order, or give one to a crystal that really has none."], "caution": "Some of these results are doubtful; see the notes after them.", "values": {"filled_shells": {"Fe 3d": {"electrons_per_atom": 5.6, "centre_eV": -7.27, "lower_mark_eV": -9.2, "upper_mark_eV": -3.4}, "V 3d": {"electrons_per_atom": 3.0, "centre_eV": -2.17, "lower_mark_eV": -6.9, "upper_mark_eV": -0.1}, "P 3p": {"electrons_per_atom": 1.1, "centre_eV": -6.84, "lower_mark_eV": -10.2, "upper_mark_eV": -3.8}, "O 2p": {"electrons_per_atom": 5.1, "centre_eV": -4.51, "lower_mark_eV": -8.3, "upper_mark_eV": -2.2}}, "shares_within_0.3_eV_of_the_valence_band_top_percent": {"V 3d": 76, "O 2p": 20, "P 3p": 1, "the rest": 3}, "shares_within_0.3_eV_of_the_conduction_band_bottom_percent": {"Fe 3d": 89, "O 2p": 7, "V 3d": 1, "P 3p": 1, "the rest": 1}, "shares_of_the_highest_filled_state_percent": {"V 3d": 73, "O 2p": 24, "P 3p": 1, "the rest": 2}, "shares_of_the_lowest_empty_state_percent": {"Fe 3d": 92, "O 2p": 5, "P 3p": 1, "the rest": 2}, "other_spins_edge_below_the_valence_band_top_eV": 1.62, "other_spins_edge_above_the_conduction_band_bottom_eV": 1.72, "top_and_bottom_have_opposite_spins": false}, "structure": {"cell": {"a": 4.835, "b": 7.156, "c": 7.981, "alpha": 89.87, "beta": 89.5, "gamma": 72.67}, "sites": [["Ca", "1a", -0.0031, -0.0028, 0.0043], ["Fe", "1a", 0.5705, 0.4806, 0.0793], ["V", "1a", 0.0146, 0.0104, 0.5669], ["P", "1a", 0.0145, 0.6218, 0.836], ["P", "1a", 0.1871, 0.2522, 0.2711], ["P", "1a", 0.4065, 0.2356, 0.763], ["P", "1a", 0.5747, 0.8566, 0.3352], ["O", "1a", 0.0691, 0.2383, 0.4427], ["O", "1a", 0.1821, 0.6465, 0.9945], ["O", "1a", 0.1963, 0.1112, 0.7712], ["O", "1a", 0.2243, 0.4569, 0.7224], ["O", "1a", 0.3692, 0.0272, 0.2138], ["O", "1a", 0.3845, 0.3785, 0.2614], ["O", "1a", 0.4031, 0.8477, 0.4924], ["O", "1a", 0.5446, 0.235, 0.9353], ["O", "1a", 0.6256, 0.1777, 0.6243], ["O", "1a", 0.638, 0.681, 0.2215], ["O", "1a", 0.7466, 0.5644, 0.8777], ["O", "1a", 0.8468, 0.9179, 0.3616], ["O", "1a", 0.9602, 0.2911, 0.1321], ["O", "1a", 0.9462, 0.8155, 0.7438]], "relaxed_in": "r²SCAN+U (U = 2.5 eV on Fe and 1 eV on V)", "starting_structure": "a calculated one from the Materials Project"}, "ground_state": {"method": "r²SCAN+U", "program": "our DFT code", "energy_above_hull_meV_per_atom": 19, "magnetic_order": "ferrimagnetic", "kind_of_order_is_decided_in_this_method": false}, "notes_on_the_results": {"notes": ["What a shell has below the lowest energy that is counted, as in the 2s bands of N, O and F, is left out, so its count can be short. That limit may run through a band here, so the marks and centres of P 3p may depend on it.", "The remaining notes are on the crystal's structure and ground state.", "The magnetic order is undecided, since the lowest states are too close to rank with confidence.", "The electrons with a U may settle in several states, and this is the lowest that a search found in this cell."]}, "run_times": {"this_property": ["Our DFT code, r²SCAN+U single point with density of states, 2 runs (21 atoms, 96 k-points, 672-point k-mesh for the density of states, spin-polarised): 7.0 to 8.1 min each on 16 vCPUs (Intel Xeon).", "Of these, the runs added for the analysis of the shells (methods run: r²SCAN+U) used 2.2 vCPU-hours.", "Of these, the runs added for the analysis of the band edges (methods run: r²SCAN+U) used 1.9 vCPU-hours.", "A calculation may also rest on runs that weren't added for it."]}}